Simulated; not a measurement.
{"formula": "KClO4", "space_group": "Pnma", "property": "relaxed structure and ground state", "method": {"name": "r²SCAN+D4", "program": "dft", "in_general": "The crystal is relaxed with density functional theory in a plane-wave PAW code, using r²SCAN+D4, with spin. That is r²SCAN, a meta-GGA functional, with the D4 correction for dispersion forces. DFT starts from a learned potential's guess (PET-MAD or PET-OMat) where that lies near the starting structure, and from the starting structure too where the guess goes far. A few collinear magnetic orders are tried wherever a moment survives, and the relaxation keeps the starting symmetry unless such an order lowers it. All this is at 0 K, for perfectly ordered crystals, without zero-point energy, spin–orbit coupling or a Hubbard U. D4 adds an attraction between pairs of atoms, whose strength goes by their elements, their numbers of neighbours and their estimated charges, and a term for triples. For many elements the pairs' strength can change abruptly with the number of neighbours, which put steps of up to 40 meV per atom in the energies of their measured crystals as we scaled the cells. Such steps turned up with Be, Na, Mg, K, Ca, Cr, Mn, Fe, Co, Ni, Rb, Sr, Tc, Ru, Pd, In, Sn, Cs, Ba, Eu, Re, Os, Tl and Pb, though seldom with some of them. Smaller ones, of up to about 7 meV per atom, also turned up with some of the other elements, most often Mo and W."}, "notes": ["The dispersion term of r²SCAN+D4 can change abruptly with an atom's number of neighbours. As we scaled measured crystals' cells, this put steps of up to 12 meV per atom in the energies of some with K. We didn't check this crystal or its elements' references for such a step. One could make its cell and energy wrong."], "structure": {"cell": {"a": 8.725, "b": 5.592, "c": 7.184}, "sites": [["K", "4c", 0.1802, 0.25, 0.1601], ["Cl", "4c", 0.0707, 0.25, 0.6879], ["O", "4c", 0.1972, 0.25, 0.5575], ["O", "4c", 0.4265, 0.25, 0.9096], ["O", "8d", 0.0811, 0.0391, 0.8055]], "relaxed_in": "r²SCAN+D4", "starting_structure": "a measured one from the Crystallography Open Database", "before_relaxation": {"space_group": "Pnma", "cell": {"a": 8.768, "b": 5.624, "c": 7.204}, "sites": [["K", "4c", 0.1804, 0.25, 0.1614], ["Cl", "4c", 0.0695, 0.25, 0.6884], ["O", "4c", 0.194, 0.25, 0.5571], ["O", "4c", 0.4254, 0.25, 0.9061], ["O", "8d", 0.0809, 0.0406, 0.8056]]}}, "values": {"volume_Å3_per_atom": 14.6, "density_g_per_cm3": 2.63, "formation_energy_eV_per_atom": -0.779, "band_gap_eV": 6.82, "least_direct_gap_eV": 6.86, "magnetic_order": "none"}, "measured": ["Measured at 120 K: a = 8.768 Å, b = 5.624 Å and c = 7.204 Å (Marabello et al., Acta Crystallographica A, 2004; COD 9011079). The relaxed volume is 1.3% smaller. In the measured cell, the relaxed fractional coordinates put every atom within 0.03 Å of its measured place."], "notes_on_the_results": {"notes": ["Relaxed KClO₄: space group Pnma, 24 atoms in the primitive cell, 14.60 Å³ per atom, 2.63 g/cm³", "Neighbours: K has 10 O at 2.80 to 3.08 Å [2 more O at 3.45 Å]. Cl has 4 O (1 at 1.44 and 3 at 1.45 Å). O1 has 1 Cl at 1.45 Å and 3 K (1 at 2.86 and 2 at 3.08 Å). O2 has 1 Cl at 1.44 Å and 1 K at 2.80 Å. O3 has 1 Cl at 1.45 Å and 3 K (1 at 2.81, 1 at 2.84 and 1 at 2.94 Å).", "Formation energy: −0.779 eV per atom, from bcc K (space group Im-3m), Cl₂ molecules and O₂ molecules.", "Magnetism: no moments survive from a start with parallel spins.", "Band gap (r²SCAN+D4): 6.82 eV, indirect, from a point near k = (0, 0, 0.31) to Γ. At their nearest, the two edges' k-points lie 0.27 Å⁻¹ apart. The least direct gap is 6.86 eV, at Γ. Here k is in the reciprocal axes of the conventional cell."]}, "run_times": {"this_calculation": ["r²SCAN+D4 single point (24 atoms, 24 k-points, spin-polarised): 13 s on 4 vCPUs (AMD EPYC).", "r²SCAN+D4 single point (24 atoms, 120 k-points): 10 s on 16 vCPUs (Intel Xeon).", "r²SCAN+D4 relaxation (24 atoms, 24 k-points, 6 steps): 13 s on 16 vCPUs (Intel Xeon).", "r²SCAN+D4 single point with band energies (24 atoms, 24 k-points, bands at 55 k-points): 9 s on 16 vCPUs (AMD EPYC).", "r²SCAN+D4 single point with band energies (24 atoms, 24 k-points, bands at 15 k-points): 12 s on 4 vCPUs (AMD EPYC).", "Together these used 10 vCPU-minutes."]}}